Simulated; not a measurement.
{"material": "TiZn₂ on 4H-SiC(000-1)", "family": "contacts to silicon carbide", "design": {"semiconductor": "4H-SiC", "face": "(000-1)", "contact": "TiZn2"}, "name": "TiZn₂ on 4H-SiC(000-1)", "semiconductor": "4H-SiC", "semiconductor_face": "(000-1)", "contact": "TiZn2", "contact_structure": "relaxed from COD 1527930", "contact_space_group": "P6_3/mmc", "spin": "none, so any magnetic order is left out", "terminating_element": null, "segregated_element": null, "method": "Periodic cells of alternating semiconductor and contact, each with two interfaces and its own orientation of the contact, which takes the strain. The learned potential PET-MAD chose each cell's endings and arrangement. Our DFT code then relaxed all but the semiconductor's middle in r²SCAN (PAW, 480 eV). A barrier joins r²SCAN's Fermi level to the bulk's HSE06 band edges through the electrostatic potential in that middle, with spin–orbit coupling in the valence edge. It is the named face's, and the interface energy is the mean of that face's and the opposite one's. The interface energy is against the bulk semiconductor and the strained contact, whose strain energy is the learned potential's, at the chemical potentials given, which are in the middle of any range that is left free, and against the pure element for any added atoms. That with no reservoir has each cell at the potentials that favour it least, of those that the two crystals allow. A relaxation has settled once its forces are under 0.12 eV/Å and the next step promises under 0.03 eV, or once they are under 0.35 eV/Å and two steps have gained under 0.03 eV.", "check_against_measurements": {"summary": "This method failed its comparison with measurements on such contacts. Against 8 published barriers of cleanly laid or reacted contacts on bare 6H-SiC, it was 0.39 eV off (root mean square), and 0.18 eV too high on average. Seven more, on oxygen-covered 3C-SiC, were 0.71 eV too low. Over all 15, the difference between two contacts was 0.51 eV off, which is worse than the 0.41 eV of predicting none, and had the right sign in only 12 of 23 pairs that differ by 0.2 eV or more. Most compounds, and interface energies, are unchecked. The calculated gaps are 0.11 to 0.14 eV under the measured ones in Hara's thesis (Kyoto University). So these values are this method's, and aren't known to be a real contact's.", "properties": {}}, "notes": ["with one cell, the barrier is that of the arrangement found, and another search could give a different one", "on this polar face the barrier is rough, as the potential's slope in the semiconductor's middle is followed in a straight line to the face", "every interface is clean and at 0 K; the search lets the outer 3 to 4 Å of each crystal mix, which for a reactive metal can take up most or all of the contact, as that may be only 11 Å thick", "the search is short and can miss the lowest arrangement, and the barriers have no image lowering or band bending", "the k-mesh is shifted to leave out the zone's centre, so states at a band's very edge aren't sampled; a negative barrier means that the Fermi level lies in the band, and its size is rough", "VASP supplied the band edges' small steps from the k-mesh to the true extrema, and the spin–orbit shift", "the search could add or remove outer atoms, so the element that meets the contact needn't be the one that usually ends this face"], "electron_barrier_eV": 1.05, "hole_barrier_eV": 2.08, "hse06_band_gap_eV": 3.14, "interface_energy_J_per_m2": 1.24, "interface_energy_with_no_reservoir_J_per_m2": 1.4, "values_are": "means over the cells", "cells_without_a_result": 0, "barrier_standard_error_eV": 0.27, "barrier_standard_error_is": "from the 0.27 eV by which such a contact's cells usually scatter", "chemical_potentials_against_the_elements_eV": {"Si": -0.36, "C": -0.36, "Ti": -0.33, "Zn": -0.17}, "cells": [{"contact_face": "(0001)", "contact_strains_percent": [6.4, 6.4], "area_angstrom2": 24.6, "formula": "C24Si24Ti10Zn17", "electron_barrier_eV": 1.05, "hole_barrier_eV": 2.08, "interface_energy_J_per_m2": 1.24, "rough_electron_barrier_at_the_opposite_face_eV": 0.9, "k_mesh": [6, 6, 1], "largest_force_eV_per_angstrom": 0.075, "relaxation_settled": true, "thickest_mixed_layer_angstrom": 0.0, "contact_atoms": 27, "contact_atoms_over_3.6_angstrom_from_the_semiconductors": 21, "structure_from_the_learned_potential": {"lattice_angstrom": [[4.614, 2.664, 0.0], [-4.614, 2.664, 0.0], [-3.085, -0.024, 37.514]], "species": ["Zn", "Zn", "Zn", "Ti", "Zn", "Ti", "Si", "Si", "Si", "C", "C", "C", "Si", "Si", "Si", "C", "C", "C", "Si", "Si", "Si", "C", "C", "C", "Si", "Si", "Si", "C", "C", "C", "Si", "Si", "Si", "C", "C", "C", "Si", "Si", "Si", "C", "C", "C", "Si", "Si", "Si", "C", "C", "C", "Si", "Si", "Si", "C", "C", "C", "Ti", "Zn", "Ti", "Zn", "Zn", "Zn", "Ti", "Zn", "Ti", "Zn", "Zn", "Zn", "Ti", "Zn", "Ti", "Zn", "Zn", "Zn", "Ti", "Zn", "Ti"], "cartesian_positions_angstrom": [[-0.704, 0.479, -11.939], [-0.756, 3.044, -11.937], [1.487, 1.804, -11.939], [-3.074, 1.779, -9.994], [-1.536, 4.445, -9.936], [0.006, 1.779, -9.712], [-0.007, 3.583, -7.878], [3.053, 3.533, -7.879], [-3.046, 3.544, -7.879], [-0.0, 1.778, -7.287], [-3.076, 1.778, -7.264], [-1.538, 4.442, -7.207], [0.0, 1.778, -5.369], [1.538, 4.442, -5.351], [-1.538, 4.442, -5.332], [1.533, 0.889, -4.73], [-1.536, 0.895, -4.73], [0.004, 3.55, -4.73], [1.538, 0.888, -2.832], [-1.538, 0.888, -2.832], [0.0, 3.552, -2.832], [-1.538, 2.664, -2.209], [0.0, 0.0, -2.209], [1.538, 2.664, -2.209], [-1.538, 2.664, -0.315], [0.0, 0.0, -0.315], [1.538, 2.664, -0.315], [1.538, 0.888, 0.315], [-1.538, 0.888, 0.315], [0.0, 3.552, 0.315], [1.538, 0.888, 2.203], [-1.538, 0.888, 2.203], [0.0, 3.552, 2.203], [0.0, 1.776, 2.826], [1.538, 4.44, 2.826], [-1.538, 4.44, 2.826], [-0.0, 1.775, 4.718], [1.538, 4.439, 4.718], [-1.538, 4.439, 4.717], [1.539, 0.887, 5.355], [-1.539, 0.886, 5.355], [-0.0, 3.551, 5.356], [-3.074, 3.549, 7.232], [3.074, 3.547, 7.233], [-0.002, 3.551, 7.233], [1.533, 2.659, 7.865], [0.0, 0.002, 7.864], [-1.535, 2.657, 7.865], [1.493, 2.678, 9.751], [0.04, 0.026, 9.749], [-1.529, 2.612, 9.75], [-0.007, 3.586, 10.423], [-3.039, 3.536, 10.424], [3.048, 3.523, 10.426], [-1.535, 4.433, 11.75], [0.003, 1.75, 12.188], [1.537, 4.428, 12.297], [-0.862, 3.132, 14.069], [1.625, 1.825, 14.073], [3.861, 2.987, 14.077], [1.538, 4.423, 15.378], [0.002, 1.761, 15.962], [-1.534, 4.419, 16.512], [0.814, 3.157, 17.884], [-1.614, 1.758, 17.885], [-3.804, 3.019, 17.885], [-1.536, 4.414, 19.337], [0.005, 1.758, 19.836], [1.54, 4.417, 20.323], [-0.808, 3.16, 21.784], [3.806, 3.015, 21.781], [1.625, 1.756, 21.786], [1.537, 4.419, 23.149], [-0.0, 1.752, 23.685], [-1.535, 4.413, 24.328]]}, "structure_relaxed_in_r2scan": {"lattice_angstrom": [[4.614, 2.664, 0.0], [-4.614, 2.664, 0.0], [-3.072, -0.015, 37.585]], "species": ["Zn", "Zn", "Zn", "Ti", "Zn", "Ti", "Si", "Si", "Si", "C", "C", "C", "Si", "Si", "Si", "C", "C", "C", "Si", "Si", "Si", "C", "C", "C", "Si", "Si", "Si", "C", "C", "C", "Si", "Si", "Si", "C", "C", "C", "Si", "Si", "Si", "C", "C", "C", "Si", "Si", "Si", "C", "C", "C", "Si", "Si", "Si", "C", "C", "C", "Ti", "Zn", "Ti", "Zn", "Zn", "Zn", "Ti", "Zn", "Ti", "Zn", "Zn", "Zn", "Ti", "Zn", "Ti", "Zn", "Zn", "Zn", "Ti", "Zn", "Ti"], "cartesian_positions_angstrom": [[-0.701, 0.468, -11.988], [-0.769, 3.031, -12.001], [1.478, 1.805, -11.991], [-3.061, 1.778, -9.905], [-1.537, 4.424, -9.976], [-0.009, 1.781, -9.702], [-0.02, 3.6, -7.892], [3.044, 3.512, -7.891], [-3.022, 3.546, -7.894], [0.001, 1.777, -7.31], [-3.075, 1.777, -7.26], [-1.537, 4.441, -7.175], [0.0, 1.777, -5.381], [1.538, 4.441, -5.354], [-1.538, 4.441, -5.322], [1.53, 0.887, -4.725], [-1.535, 0.897, -4.724], [0.006, 3.546, -4.725], [1.538, 0.888, -2.832], [-1.538, 0.888, -2.832], [0.0, 3.552, -2.832], [-1.538, 2.664, -2.209], [0.0, 0.0, -2.209], [1.538, 2.664, -2.209], [-1.538, 2.664, -0.315], [0.0, 0.0, -0.315], [1.538, 2.664, -0.315], [1.538, 0.888, 0.315], [-1.538, 0.888, 0.315], [0.0, 3.552, 0.315], [1.538, 0.888, 2.203], [-1.538, 0.888, 2.203], [0.0, 3.552, 2.203], [0.0, 1.776, 2.826], [1.538, 4.44, 2.826], [-1.538, 4.44, 2.826], [0.0, 1.775, 4.722], [1.538, 4.439, 4.72], [-1.538, 4.439, 4.72], [1.539, 0.886, 5.352], [-1.539, 0.886, 5.352], [0.001, 3.552, 5.352], [-3.074, 3.55, 7.241], [3.076, 3.549, 7.241], [0.0, 3.551, 7.241], [1.534, 2.658, 7.862], [-0.0, 0.004, 7.862], [-1.532, 2.66, 7.862], [1.503, 2.676, 9.757], [0.034, 0.02, 9.756], [-1.532, 2.621, 9.757], [0.001, 3.581, 10.399], [-3.046, 3.533, 10.402], [3.049, 3.531, 10.401], [-1.529, 4.435, 11.764], [-0.006, 1.745, 12.169], [1.522, 4.438, 12.271], [-0.9, 3.107, 14.06], [1.614, 1.866, 14.063], [3.894, 2.972, 14.072], [1.533, 4.424, 15.372], [-0.0, 1.764, 15.958], [-1.53, 4.419, 16.536], [0.804, 3.158, 17.891], [-1.614, 1.753, 17.893], [-3.802, 3.034, 17.891], [-1.536, 4.428, 19.302], [-0.0, 1.762, 19.84], [1.532, 4.422, 20.38], [-0.805, 3.154, 21.785], [3.808, 3.027, 21.781], [1.614, 1.756, 21.781], [1.536, 4.42, 23.135], [0.001, 1.759, 23.702], [-1.529, 4.413, 24.301]]}}], "notes_on_the_results": {"notes": ["the search could add or remove atoms at the chemical potentials given, as if from a reservoir, and the interface energy includes what that gained; had the two crystals been their only source, with pure elements left over, the same cells would give 1.40 J/m², or less if those elements reacted in turn"]}, "run_times": ["structure search with the learned potential PET-MAD, 2 runs (75 to 178 atoms): 545 to 1,243 s each on 16 vCPUs (AMD EPYC).", "r²SCAN relaxation in our DFT code (75 atoms): 115 s on 16 vCPUs (Intel Xeon).", "r²SCAN single point in our DFT code (75 atoms): 431 s on 16 vCPUs (Intel Xeon)."]}